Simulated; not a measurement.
{"formula": "LaAg2PuO2Te2", "space_group": "P4mm", "property": "Bader charges", "method": {"name": "r²SCAN, with Bader's analysis of the density", "program": "our DFT code", "known_error": "In our tests on over 100 crystals, our DFT code's and VASP's mean charges of an element differed by 0.01 e in the median, and by about 0.3 e at most, in perchlorates, where our DFT code's match a calculation with all the electrons."}, "notes": ["Sites are numbered by element in the order of the structure's list, and are given only where an element's atoms differ by 0.05 e or more.", "A Bader charge is not an oxidation state: in a salt it's usually smaller, and in an alloy it also counts how the atoms share the space.", "Our own script averages the atoms' charges, and gives any maximum of the density on a bond between two like atoms of a non-metal or metalloid to those atoms.", "The values leave out spin–orbit coupling.", "The remaining notes are on the crystal's structure and ground state.", "A partly filled 5f shell has several states in r²SCAN, and a calculation can end in one that is up to 0.1 eV per atom above the lowest, with another gap and another ranking of the magnetic orders.", "r²SCAN puts the filled 5f levels of plutonium too high and the empty ones too low, so the real gap may be much wider than r²SCAN's.", "r²SCAN can choose the wrong magnetic order, or give one to a crystal that really has none."], "caution": "The crystal's structure or ground state is in some doubt; see the notes after the results.", "structure": {"cell": {"a": 4.178, "c": 10.01}, "sites": [["Ag", "2c", 0.5, 0, 0], ["La", "1a", 0, 0, 0.3875], ["Pu", "1b", 0.5, 0.5, 0.6194], ["O", "2c", 0.5, 0, 0.5077], ["Te", "1a", 0, 0, 0.7997], ["Te", "1b", 0.5, 0.5, 0.2023]], "relaxed_in": "r²SCAN", "starting_structure": "a calculated one from the Open Quantum Materials Database"}, "values": {"mean_charges_e": {"Ag": 0.16, "La": 2.02, "Pu": 1.98, "O": -1.35, "Te": -0.81}, "charges_of_unlike_sites_e": {"Te1": -0.78, "Te2": -0.85}, "mean_basin_volumes_Å3": {"Ag": 19.9, "La": 20.1, "Pu": 20.2, "O": 13.2, "Te": 34.2}}, "ground_state": {"method": "r²SCAN", "program": "our DFT code", "energy_above_hull_meV_per_atom": 10, "magnetic_order": "antiferromagnetic"}, "notes_on_the_results": {"notes": ["The remaining notes are on the crystal's structure and ground state.", "The ground state's moments on plutonium are the spins alone, without the orbital moments that spin–orbit coupling brings. The real moments on plutonium, and their order, may be quite different, or they may vanish.", "In its magnetic order, a distortion shifts atoms by up to 0.03 Å, which is averaged out in the structure that is given.", "The ground state's band edges weren't searched for again with spin–orbit coupling, so its gap with that may be too wide."]}, "run_times": {"this_property": ["Our DFT code, r²SCAN single point with Bader charges, with its SCF unconverged (32 atoms, 60 k-points, spin-polarised): 27 min on 16 vCPUs (Intel Xeon).", "Our DFT code, r²SCAN single point with Bader charges (32 atoms, 60 k-points, spin-polarised): 34 min on 32 vCPUs (Intel Xeon).", "Together these used 25 vCPU-hours."]}}